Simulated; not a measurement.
{"formula": "TiAu2Zn3", "space_group": "C2/m", "property": "relaxed structure and formation energy", "method": {"name": "r²SCAN", "program": "our DFT code", "known_error": "On alloys and other crystals with few anions or none in our tests, it missed measured formation enthalpies by 0.05 eV per atom and volumes by 1.5% on average. Its competing phases and elements may have used any of our builds. Put on one zero, their energies agreed within 0.13 meV per atom in nine of ten, but about one magnetic run in fifty ended in another state."}, "notes": ["A learned potential took the relaxation's first steps, and DFT finished it. No distortion of lower symmetry was looked for, except any that an order of spins or orbitals brings, so the crystal may be unstable against one.", "The values with spin–orbit coupling rest on a further run, with no atom moved and the spins started along c. All the others leave it out. In our tests on six compounds, our DFT code and VASP differed by 0.01 eV per atom on average in the coupling's effect on the formation energy.", "The hull is built from a list of measured and predicted phases of these elements, in the same method. Most of those were relaxed by a learned potential and then loosely by DFT, which in a few left the potential's cell as it was.", "In our tests the cohesive energies of 22 transition metals missed by 0.4 eV per atom on average, and a compound carries its elements' errors in proportion.", "The states at the Fermi level are averaged over about 0.1 eV.", "A label such as Au1 counts that element's sites, in the structure's order.", "The formation energy is relative to ω-Ti (lower in r²SCAN than its usual form), fcc Au and hcp Zn.", "Our list of phases has no other structure of this formula, so none was compared.", "r²SCAN can give a metal moments that are too large, or that the real one lacks, and can choose the wrong order."], "values": {"formation_energy_eV_per_atom": -0.264, "energy_above_hull_meV_per_atom": 37, "cohesive_energy_eV_per_atom": 2.92, "band_gap_eV": 0.0, "states_at_fermi_level_per_eV_per_atom": 0.35, "unenhanced_sommerfeld_coefficient_mJ_per_K2_per_mol_of_atoms": 0.83, "density_g_per_cm3": 10.97, "volume_Å3_per_atom": 16.09, "magnetic_order": "antiferromagnetic", "kind_of_order_is_decided_in_this_method": true, "net_moment_μB_per_formula_unit": 0.0, "formation_energy_with_spin_orbit_eV_per_atom": -0.289, "band_gap_with_spin_orbit_eV": 0.0, "states_at_fermi_level_with_spin_orbit_per_eV_per_atom": 0.36, "dimensions_of_bonding": 3, "is_polar": false, "nearest_neighbours_Å": {"Au–Zn": 2.54, "Ti–Ti": 2.72}, "neighbours": {"Ti": "1 Ti at 2.72 Å, 5 Zn at 2.74 to 2.83 Å and 7 Au at 2.86 to 3.11 Å", "Au1": "7 Zn at 2.54 to 2.77 Å, 1 Au at 2.81 Å and 3 Ti (2 at 2.93 and 1 at 3.11 Å)", "Au2": "6 Zn (4 at 2.55 to 2.73 and 2 at 3.11 Å), 2 Au at 2.81 and 2.82 Å and 4 Ti (2 at 2.86 and 2 at 2.92 Å) [cuboctahedron]", "Zn1": "4 Au (1 at 2.65, 2 at 2.73 and 1 at 2.77 Å), 1 Ti at 2.74 Å and 6 Zn at 2.75 to 2.97 Å", "Zn2": "5 Au (1 at 2.58, 2 at 2.69 and 2 at 3.11 Å), 1 Ti at 2.75 Å and 6 Zn (2 at 2.82, 3 at 2.93 and 1 at 2.97 Å)", "Zn3": "4 Au (2 at 2.54, 1 at 2.55 and 1 at 2.77 Å), 3 Ti (2 at 2.78 and 1 at 2.83 Å) and 3 Zn (2 at 2.89 and 1 at 2.93 Å)"}, "lowest_mixture_of_other_formulas": [{"formula": "AuZn3", "space_group": "Pm-3n", "share_of_atoms": 0.5, "formation_energy_eV_per_atom": -0.18, "structure_is_from": "the Materials Project"}, {"formula": "TiAuZn", "space_group": "P6_3/mmc", "share_of_atoms": 0.375, "formation_energy_eV_per_atom": -0.401, "structure_is_by_analogy": true}, {"formula": "TiAu2", "space_group": "Cmcm", "share_of_atoms": 0.125, "formation_energy_eV_per_atom": -0.489, "structure_is_from": "our own calculations"}], "energy_above_that_mixture_meV_per_atom": 37}, "structure": {"cell": {"a": 13.247, "b": 4.256, "c": 8.371, "beta": 125.08}, "sites": [["Ti", "4i", 0.1096, 0, 0.0205], ["Au", "4i", 0.2083, 0, 0.7617], ["Au", "4i", 0.4317, 0, 0.7948], ["Zn", "4i", 0.0388, 0, 0.3789], ["Zn", "4i", 0.2768, 0, 0.4197], ["Zn", "4i", 0.3627, 0, 0.1657]], "relaxed_in": "r²SCAN", "before_relaxation": {"source": "a calculated one from the Alexandria database", "space_group": "C2/m", "cell": {"a": 13.401, "b": 4.309, "c": 8.413, "beta": 124.57}, "sites": [["Ti", "4i", 0.1104, 0, 0.0224], ["Au", "4i", 0.2094, 0, 0.7615], ["Au", "4i", 0.4326, 0, 0.7961], ["Zn", "4i", 0.0371, 0, 0.3763], ["Zn", "4i", 0.2758, 0, 0.4208], ["Zn", "4i", 0.3621, 0, 0.1646]]}}, "run_times": {"relaxation_and_ground_state": ["The learned potential PET-MAD, first guess at the structure, which DFT may not use (12 atoms): 10 s on 4 vCPUs (Intel Xeon).", "Our DFT code, r²SCAN single point, 2 runs (12 atoms): 27 s (240 k-points, light settings) and 29 s (60 k-points, spin-polarised) on 4 vCPUs.", "Our DFT code, r²SCAN single point, 14 runs (spin-polarised): from 10 s (12 atoms, 240 k-points, light settings) to 65 s (24 atoms, 120 k-points, light settings) on 16 vCPUs, summing to 7.6 min.", "Our DFT code, r²SCAN relaxation (12 atoms, 225 k-points, spin-polarised, 8 steps): 39 s on 16 vCPUs (AMD EPYC).", "Our DFT code, r²SCAN single point, 3 runs (24 atoms, spin-polarised, light settings): from 47 s (120 k-points) to 3.8 min (144 k-points) on 16 vCPUs (AMD EPYC), summing to 7.8 min.", "Our DFT code, r²SCAN single point with band energies (24 atoms, 240 k-points, bands at 190 k-points, spin-polarised): 1.7 min on 16 vCPUs (AMD EPYC).", "Our DFT code, r²SCAN single point with density of states (24 atoms, 70 k-points, 560-point k-mesh for the density of states, spin-polarised): 69 s on 16 vCPUs (Intel Xeon).", "Our DFT code, r²SCAN+SOC single point with density of states (24 atoms, 70 k-points, 560-point k-mesh for the density of states): 4.5 min on 16 vCPUs (Intel Xeon).", "Together these used 6.3 vCPU-hours."]}}